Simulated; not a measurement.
{"formula": "Bi4Ge3O12", "space_group": "I-43d", "property": "relaxed structure and ground state", "method": {"name": "r²SCAN", "program": "VASP 6.6.1", "in_general": "The crystal is relaxed with density functional theory in VASP, a plane-wave PAW code, using r²SCAN, a meta-GGA functional, with spin. DFT starts from a learned potential's guess (PET-MAD or PET-OMat) where that lies near the starting structure, and from the starting structure too where the guess goes far. A few collinear magnetic orders are tried wherever a moment survives, and the relaxation keeps the starting symmetry unless such an order lowers it. All this is at 0 K, for perfectly ordered crystals, without zero-point energy, spin–orbit coupling, a Hubbard U or long-range dispersion forces. VASP gives the energies, forces and stresses, and our own optimiser moves the atoms and the cell, with the stress corrected for the finite cutoff.", "caveats": ["Spin–orbit coupling, which is left out, may narrow this gap. In our tests on 266 insulators with bismuth, pooled over methods from PBE and r²SCAN to hybrids and G₀W₀, it took 0.45 eV off the gap in the median, and up to 1.7."]}, "values": {"volume_Å3_per_atom": 15.46, "density_g_per_cm3": 7.04, "formation_energy_eV_per_atom": -1.59, "cohesive_energy_eV_per_atom": 4.45, "band_gap_eV": 4.13, "least_direct_gap_eV": 4.16, "magnetic_order": "none"}, "structure": {"cell": {"a": 10.551}, "sites": [["Bi", "16c", 0.0863, 0.0863, 0.0863], ["Ge", "12a", 0.375, 0, 0.25], ["O", "48e", 0.0385, 0.1241, 0.68]], "relaxed_in": "r²SCAN", "starting_structure": "a measured one from the Crystallography Open Database", "before_relaxation": {"space_group": "I-43d", "cell": {"a": 10.524}, "sites": [["Bi", "16c", 0.0875, 0.0875, 0.0875], ["Ge", "12a", 0.375, 0, 0.25], ["O", "48e", 0.0377, 0.1233, 0.6805]]}}, "measured": ["Measured at an unlisted temperature: a = 10.524 Å (Kristallografiya 35, 361, 1990; COD 1536787). The relaxed volume is 0.8% larger. In the measured cell, the relaxed fractional coordinates put every atom within 0.03 Å of its measured place."], "notes_on_the_results": {"notes": ["Relaxed Bi₄Ge₃O₁₂: space group I-43d, 38 atoms in the primitive cell, 15.46 Å³ per atom, 7.04 g/cm³", "Neighbours: Bi has 6 O (3 at 2.18 and 3 at 2.61 Å). Ge has 4 O at 1.76 Å [GeO₄ tetrahedron, angles 106 to 117°]. O has 1 Ge at 1.76 Å and 2 Bi at 2.18 and 2.61 Å. The shortest Bi–Ge distance is 3.62 Å and Bi–Bi 3.91 Å.", "Formation energy: −1.590 eV per atom, from rhombohedral Bi (space group R-3m), Ge (space group Fd-3m) and O₂ molecules.", "Magnetism: no moments survive from a start with parallel spins.", "Band gap (r²SCAN): 4.13 eV, indirect, from H to a point near k = (0.73, 0.07, 0). At their nearest, the two edges' k-points lie 0.16 Å⁻¹ apart. The least direct gap is 4.16 eV, at a point near k = (0.8, 0, 0). Spin–orbit coupling, which is left out, may narrow this gap. In our tests on 266 insulators with bismuth, pooled over methods from PBE and r²SCAN to hybrids and G₀W₀, it took 0.45 eV off the gap in the median, and up to 1.7. Here k is in the reciprocal axes of the conventional cell."]}, "run_times": {"this_calculation": ["The learned potential PET-MAD, first guess at the structure, which DFT may not use (38 atoms): 11 s on 4 vCPUs (AMD EPYC).", "VASP, r²SCAN single point, 2 runs (38 atoms): 12 min (2×2×2 k-mesh, spin-polarised, light settings) and 13 min (32 k-points) on 4 vCPUs (AMD EPYC).", "The learned potential PET-OMat, finite-difference Hessian to precondition DFT's relaxation (38 atoms): 11 s on 4 vCPUs (AMD EPYC).", "VASP, r²SCAN relaxation (38 atoms, 2×2×2 k-mesh, 4 steps): 12 min on 16 vCPUs (AMD EPYC).", "VASP, r²SCAN single point with band energies (38 atoms, 3×3×3 k-mesh, bands at 34 k-points): 17 min on 16 vCPUs (AMD EPYC).", "Together these used 9.4 vCPU-hours."]}}